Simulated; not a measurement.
{"title": "Cu dissolved in ZrSi₂", "series": ["Cu in silicides, between the sites", "Cu in silicides, on a metal's site", "Cu in silicides, on a non-metal's site", "Guests in ZrSi₂, between the sites", "Guests in ZrSi₂, on the Si site", "Guests in ZrSi₂, on the Zr site"], "method": "Plane-wave PAW DFT in our DFT code, in a neutral periodic cell of the ideal crystal, of fixed size, at 0 K, with no zero-point energy or spin–orbit coupling. The learned potential PET-MAD-S 1.6 proposed starting structures, and gives none of the values. r²SCAN relaxed them with quicker settings: a 2×2×2 k-mesh, a smearing of 0.2 eV, coarser grids, larger cores for a host's late metals, and plane waves that fade out around 390 eV. r²SCAN's energies are single points at those structures, on a 5×5×5 mesh (interpolated from a coarser one) with that cutoff at 450 eV and a search for lower electronic and magnetic states, and are extrapolated from a smearing of 0.1 eV to none. PBEsol, RPBE and optB86b-vdW gave single points on the coarse mesh, with spin only where r²SCAN has moments and with those structures stretched to each one's own lattice, and take r²SCAN's correction for the mesh.", "definitions": "A solution energy is that of putting one guest atom in the crystal, and is positive where that costs energy. The guest comes from face-centred cubic Cu. A removed host atom goes to a reservoir at either of two limits. Each is where the host meets that pure element (hexagonal close-packed Zr; diamond-cubic Si) or, if that comes first, where the other element's vacancies cost nothing. Each method has its own limits, which are named as in r²SCAN. These are outer bounds, which ignore antisites, the host's other compounds and any that the guest would form. A relaxation volume is by how much the defect would swell the crystal at a fixed shape (which the bulk modulus also assumes), from the cell's pressure. The strain energy is roughly what that swelling would take off the solution energy, and hasn't been taken off. A route's highest saddle includes the making of any vacancy, and so is its activation energy in equilibrium, along its easiest direction. Routes and sites that aren't listed aren't compared, and may be lower.", "known_errors": "These solution energies haven't been checked against measurements. Interstitials' barriers in compounds haven't been checked against measurements. In compounds, activation energies were on average 51% off the measured ones, and 9 of 10 were too high. That misses our mark for the values. In tests, a final mesh 1.6 times as dense moved 9 solution energies by 0.03 eV on average (0.9% of their size, and 0.06 eV at most). Cells of twice the size moved 15 solution energies by 0.05 eV on average (1.4% of their size, and 0.19 eV at most). VASP in our DFT code's place moved 9 solution energies by 0.01 eV on average (0.3% of their size, and 0.03 eV at most).", "doubts": ["Some of these results are doubtful; see the notes after them."], "host": {"name": "ZrSi₂", "structure": "ZrSi₂ type (C49)", "space_group": "Cmcm (63)", "r²SCAN lattice constants, Å": [3.688, 14.868, 3.666], "r²SCAN bulk modulus, GPa": 133, "supercell": "120 sites, at least 13.93 Å from their images", "formation energy, eV per atom": {"r²SCAN": -0.66, "PBEsol": -0.76, "RPBE": -0.63, "optB86b-vdW": -0.67}, "r²SCAN mean Bader charges, e": {"Zr": 1.44, "Si": -0.72}, "r²SCAN chemical potentials, in eV from the pure elements'": {"Zr-rich (where Si vacancies cost nothing)": {"Zr": -0.4, "Si": -0.79}, "Si-rich": {"Zr": -1.99, "Si": 0.0}}}, "sites": {"on the Zr site": {"solution energy, eV": {"against pure Zr": {"r²SCAN": 3.71, "PBEsol": 3.72, "RPBE": 3.43, "optB86b-vdW": 3.61}, "Zr-rich (where Si vacancies cost nothing)": {"r²SCAN": 3.31, "PBEsol": 3.72, "RPBE": 3.2, "optB86b-vdW": 3.61}, "Si-rich": {"r²SCAN": 1.72, "PBEsol": 1.44, "RPBE": 1.55, "optB86b-vdW": 1.6}}, "agreement": "r²SCAN, PBEsol, RPBE and optB86b-vdW put its value against pure Zr from 3.43 to 3.72 eV, a spread of 8% of r²SCAN's value.", "in r²SCAN": {"guest's nearest atoms' distances, Å": {"Si": [2.24, 2.48, 2.48, 2.5, 2.51, 2.79]}, "guest's Bader charge, e": -0.12, "guest's Bader volume, Å³": 13.5, "guest's moment, μB": 0.0, "relaxation volume, Å³": -1.8, "those distances in the perfect crystal, Å": {"Si": [2.72, 2.72, 2.72, 2.72, 2.82, 2.82, 2.82, 2.82, 2.98, 2.98]}, "guest's distance from the site, Å": 0.83, "largest move of a host atom, Å": 0.25, "strain energy of the fixed cell, eV": 0.0, "atoms around the guest (x y z from it, Å)": "Si 0.01 -1.74 1.42; Si -1.83 -1.56 -0.59; Si 1.85 -1.55 -0.59; Si -1.75 1.35 1.17; Si 1.77 1.34 1.17; Si 0.01 -1.47 -2.37; Zr 0.01 0.55 3.07; Si -1.72 1.32 -2.39; Si 1.74 1.32 -2.39; Si -1.81 2.88 -0.62; Si 1.82 2.88 -0.62"}}, "on the Si site": {"solution energy, eV": {"against pure Si": {"r²SCAN": 0.03, "PBEsol": 0.29, "RPBE": 0.11, "optB86b-vdW": 0.17}, "Zr-rich (where Si vacancies cost nothing)": {"r²SCAN": -0.76, "PBEsol": -0.85, "RPBE": -0.72, "optB86b-vdW": -0.84}, "Si-rich": {"r²SCAN": 0.03, "PBEsol": 0.29, "RPBE": 0.11, "optB86b-vdW": 0.17}}, "agreement": "r²SCAN, PBEsol, RPBE and optB86b-vdW put its value against pure Si from 0.03 to 0.29 eV.", "in r²SCAN": {"guest's nearest atoms' distances, Å": {"Si": [2.27, 2.28], "Zr": [2.76, 2.76, 2.76, 2.76]}, "guest's Bader charge, e": -0.83, "guest's Bader volume, Å³": 16.1, "guest's moment, μB": 0.0, "relaxation volume, Å³": -0.2, "those distances in the perfect crystal, Å": {"Si": [2.39, 2.39], "Zr": [2.72, 2.72, 2.72, 2.72, 2.98, 2.98]}, "guest's distance from the site, Å": 0.01, "largest move of a host atom, Å": 0.13, "strain energy of the fixed cell, eV": 0.0, "atoms around the guest (x y z from it, Å)": "Si 0.00 1.41 -1.78; Si 0.00 1.41 1.79; Zr 1.86 -0.81 -1.86; Zr -1.86 -0.81 -1.86; Zr -1.86 -0.81 1.87; Zr 1.86 -0.81 1.87; Zr -1.86 2.34 0.00; Zr 1.86 2.34 0.00; Si 0.00 -2.93 -1.83; Si -1.83 -2.93 0.00; Si 0.00 -2.93 1.83; Si 1.83 -2.93 0.00", "each Wyckoff site's energy over the lowest, with the quicker settings, eV": [["4c", 0.0], ["4c", 0.13]]}}, "added, as an interstitial": {"solution energy, eV": {"r²SCAN": 0.58, "PBEsol": 0.63, "RPBE": 0.72, "optB86b-vdW": 0.74}, "agreement": "r²SCAN, PBEsol, RPBE and optB86b-vdW put it from 0.58 to 0.74 eV, a spread of 28% of r²SCAN's value.", "in r²SCAN": {"form": "The guest lies off the sites, 2.02 Å from the nearest.", "guest's nearest atoms' distances, Å": {"Si": [2.27, 2.27, 2.27, 2.28, 2.28], "Zr": [2.92, 2.92, 2.92, 2.92]}, "guest's Bader charge, e": -0.81, "guest's Bader volume, Å³": 13.0, "guest's moment, μB": 0.0, "relaxation volume, Å³": 11.1, "atoms around the guest (x y z from it, Å)": "Si 0.00 0.90 2.08; Si 0.00 0.90 -2.08; Si 0.00 -2.27 0.00; Si -2.09 0.91 0.00; Si 2.09 0.91 0.00; Zr 1.85 -1.28 1.85; Zr -1.85 -1.28 1.85; Zr -1.85 -1.28 -1.85; Zr 1.85 -1.28 -1.85; Zr 0.00 2.98 0.00", "strain energy of the fixed cell, eV": 0.03}}}, "compared": {"Zr-rich (where Si vacancies cost nothing)": {"lowest of these sites": {"r²SCAN": "Si site", "PBEsol": "Si site", "RPBE": "Si site", "optB86b-vdW": "Si site"}, "each route's highest saddle over the guest on its lowest site, eV": {"as an interstitial": {"r²SCAN": 3.64, "PBEsol": 3.76, "RPBE": 3.54, "optB86b-vdW": 3.81}, "by Zr vacancies": {"r²SCAN": 10.49, "PBEsol": 11.55, "RPBE": 10.12, "optB86b-vdW": 11.13}, "by Si vacancies": {"r²SCAN": 1.47, "PBEsol": 1.49, "RPBE": 1.3, "optB86b-vdW": 1.4}}, "lowest of these routes": {"r²SCAN": "by Si vacancies", "PBEsol": "by Si vacancies", "RPBE": "by Si vacancies", "optB86b-vdW": "by Si vacancies"}}, "Si-rich": {"lowest of these sites": {"r²SCAN": "Si site", "PBEsol": "Si site", "RPBE": "Si site", "optB86b-vdW": "Si site"}, "each route's highest saddle over the guest on its lowest site, eV": {"as an interstitial": {"r²SCAN": 2.85, "PBEsol": 2.62, "RPBE": 2.72, "optB86b-vdW": 2.8}, "by Zr vacancies": {"r²SCAN": 6.53, "PBEsol": 5.86, "RPBE": 5.97, "optB86b-vdW": 6.1}, "by Si vacancies": {"r²SCAN": 2.27, "PBEsol": 2.62, "RPBE": 2.13, "optB86b-vdW": 2.4}}, "lowest of these routes": {"r²SCAN": "by Si vacancies", "PBEsol": "as an interstitial", "RPBE": "by Si vacancies", "optB86b-vdW": "by Si vacancies"}}}, "notes_on_the_results": {"doubts": ["The route by Zr vacancies has doubts, which its own record lists."]}, "run_times": ["r²SCAN relaxation of the perfect supercell, in our DFT code (120 atoms): 83 s on 16 vCPUs (AMD EPYC).", "r²SCAN single points at the full cutoff, on the fine mesh with a search for lower electronic states, and on the coarse mesh, in our DFT code, 7 runs (120 to 121 atoms): 30 to 38 s each on one H100.", "single points in PBEsol, RPBE, optB86b-vdW, in our DFT code, 4 runs (120 to 121 atoms): 11 to 36 s each on one H100.", "relaxations of a reference crystal or molecule in each functional, in our DFT code, 8 runs (1 to 8 atoms): 6 to 79 s each on 8 vCPUs (AMD EPYC).", "a search for single sites' forms with the learned potential PET-MAD-S 1.6, which only proposes structures, 2 runs (120 atoms): 90 to 119 s each on 4 vCPUs (Intel Xeon).", "r²SCAN relaxations of one site, in our DFT code, 2 runs (120 atoms): 177 to 181 s each on 8 vCPUs (AMD EPYC 9755).", "a search for forms and paths with the learned potential PET-MAD-S 1.6, which only proposes structures (121 atoms): 1,736 s on 8 vCPUs (AMD EPYC).", "a stretch of the search for the lowest path, which is many r²SCAN relaxations and elastic bands, in our DFT code (121 atoms): 134 s on one H100."]}